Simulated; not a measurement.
{"formula": "Ca2MgIr4P3", "space_group": "P-4m2", "property": "electric field gradients and quadrupole couplings", "method": {"name": "r²SCAN", "program": "dft", "known_error": "These runs use's own PAW data, which differ from the ground state's."}, "notes": ["The gradients are for atoms at rest. Vzz is the tensor's principal value of largest size. A coupling is the size of eQVzz/h, for the isotope's tabulated quadrupole moment Q (Stone, IAEA, INDC(NDS)-0833, 2021). A site's number counts its element's sites in the structure's order.", "Spin–orbit coupling is left out, which can move the gradients at and beside Ir. In our tests it moved some heavy elements' by next to nothing, and Bi's in Bi₂Se₃ by over half."], "caution": "Some of these results are doubtful; see the notes after them.", "values": {"sites": {"Ca": {"Vzz_1e21_V_per_m2": 1.98, "asymmetry": 0.11, "isotope": "43Ca", "quadrupole_coupling_size_MHz": 1.95, "highest_NQR_line_MHz": 0.418}, "Mg": {"Vzz_1e21_V_per_m2": -0.52, "asymmetry": 0.0, "isotope": "25Mg", "quadrupole_coupling_size_MHz": 2.52, "highest_NQR_line_MHz": 0.755}, "Ir1": {"Vzz_1e21_V_per_m2": 3.81, "asymmetry": 0.0, "Vzz_axis": "along c", "isotope": "191Ir", "quadrupole_coupling_size_MHz": 75.1, "highest_NQR_line_MHz": 37.6}, "Ir2": {"Vzz_1e21_V_per_m2": 5.21, "asymmetry": 0.0, "Vzz_axis": "along c", "isotope": "191Ir", "quadrupole_coupling_size_MHz": 103, "highest_NQR_line_MHz": 51.4}, "Ir3": {"Vzz_1e21_V_per_m2": 36.1, "asymmetry": 0.17, "Vzz_axis": "at right angles to c", "isotope": "191Ir", "quadrupole_coupling_size_MHz": 711, "highest_NQR_line_MHz": 357}, "P1": {"Vzz_1e21_V_per_m2": 2.04, "asymmetry": 0.0}, "P2": {"Vzz_1e21_V_per_m2": -3.75, "asymmetry": 0.32}}}, "structure": {"cell": {"a": 4.022, "c": 10.208}, "sites": [["Ca", "2g", 0, 0.5, 0.2526], ["Mg", "1a", 0, 0, 0], ["Ir", "1c", 0.5, 0.5, 0.5], ["Ir", "1d", 0, 0, 0.5], ["Ir", "2g", 0, 0.5, 0.8499], ["P", "1b", 0.5, 0.5, 0], ["P", "2g", 0, 0.5, 0.6306]], "relaxed_in": "r²SCAN", "starting_structure": "a calculated one from the Alexandria database"}, "ground_state": {"method": "r²SCAN", "program": "dft", "energy_above_hull_meV_per_atom": 81, "magnetic_order": "none"}, "notes_on_the_results": {"notes": ["By Löwdin's projections in the DFT code, Ir1's d orbitals hold 8.12 electrons, and dxy + dx²−y² − (dxz + dyz)/2 − dz² is −0.29, with z along the axis of Vzz; Ir2's d orbitals hold 8.09 electrons, and dxy + dx²−y² − (dxz + dyz)/2 − dz² is −0.15, with z along the axis of Vzz; Ir3's d orbitals hold 8.36 electrons, and dxy + dx²−y² − (dxz + dyz)/2 − dz² is −0.23, with z along the axis of Vzz. These counts move charge from anions to cations, so they compare only between sites with like neighbours, and to about 0.03 electron. A positive imbalance makes Vzz more positive, but uneven p orbitals, which aren't counted, often outweigh it.", "The gradient at Ir1, Ir2 and Ir3 is less sure than the known error says.", "At Ca, Mg, P1 and P2, a coarser mesh of k-points may change the gradient by up to a quarter, or by 0.04 × 10²¹ V/m² where it is small."]}, "run_times": {"this_property": ["r²SCAN single point with electric field gradients (10 atoms, 2,400 k-points): 80 s on 4 vCPUs (Intel Xeon).", "r²SCAN single point with electric field gradients on a coarser k-mesh as a check (10 atoms, 1,152 k-points): 62 s on 4 vCPUs (Intel Xeon).", "r²SCAN single point (10 atoms, 576 k-points): 41 s on 4 vCPUs (Intel Xeon).", "Together these used 12 vCPU-minutes."]}}